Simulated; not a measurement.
{"formula": "K2PtNpO6", "space_group": "I4/mmm", "property": "orbital make-up of the electronic states", "method": {"name": "r²SCAN, with Löwdin's projections of the states", "program": "our DFT code", "known_error": "In our tests on 61 crystals, our DFT code and VASP agreed within 0.05 eV on a centre and 1 point on a share nine times in ten, but another choice of orbitals often changes a share by 10 to 60% of itself, and typically moves a centre by 0.1 eV, or by 0.3 for an early metal's d and 0.7 for a metal's p."}, "notes": ["Our DFT code projects the states on free atoms' orbitals, made orthogonal by Löwdin's method, and our own script averages over energy, so counts and shares are approximate.", "A shell's centre is the mean energy of the middle 80% of its filled states, over all its element's atoms, and its marks are the means around their 10% and 90% points. Its count includes its share of the bonds, so a formally empty shell has one too.", "What a shell has below the lowest energy that is counted, as in the 2s bands of N, O and F, is left out, so its count can be short.", "Energies are from the Fermi level, and states are counted down to −12 eV, or −17 for K 3p. A shell may have gaps between its marks, so its centre is a mean and needn't be a level. Weight in a distant band can pull a mark far out, and the centre too.", "In reality the 5f states of Np are much changed by spin–orbit coupling and by correlation, which are left out, so their figures are only a rough guide.", "Densities of states are of both spins, and are converged to about 5%, except beside narrow peaks and in dips. Those at the Fermi level are averaged over about 0.1 eV, so beside a steep edge they take in its tail.", "The empty d shell of K isn't projected on, though those of Ca, Sr and Ba are. So the other atoms' figures take in part of that weight, and can read up to about a fifth higher than they would beside one of those three.", "The rest of the states lies in shells that aren't named, such as most elements' outer s, or in no orbital, as between the atoms. Most metals' empty p shells aren't projected on, so their neighbours' counts and shares take in part of that weight.", "The d shell of Np is wide enough to take in part of the neighbours' states, so its weight in the filled states and at the Fermi level can be too high.", "These states are calculated without spin–orbit coupling, which would split Pt 5d.", "The remaining notes are on the crystal's structure and ground state.", "A partly filled 5f shell has several states in r²SCAN, and a calculation can end in one that is up to 0.1 eV per atom above the lowest, with another gap and another ranking of the magnetic orders.", "The ground state's moments on neptunium are the spins alone, without the orbital moments that spin–orbit coupling brings. The real moments on neptunium, and their order, may be quite different, or they may vanish.", "r²SCAN puts the filled 5f levels of neptunium too high and the empty ones too low, which can close a gap, and then makes its magnetic order unreliable.", "Without a U, r²SCAN can turn an insulating oxide or halide with moments into a metal.", "The magnetic orders were compared without spin–orbit coupling, which is strong on Pt, and can change which is lowest.", "r²SCAN can give a metal moments that are too large, or that the real one lacks, and can choose the wrong order."], "structure": {"cell": {"a": 5.713, "c": 9.814}, "sites": [["K", "4d", 0, 0.5, 0.25], ["Pt", "2a", 0, 0, 0], ["Np", "2b", 0, 0, 0.5], ["O", "4e", 0, 0, 0.3116], ["O", "8h", 0.2374, 0.2374, 0]], "relaxed_in": "r²SCAN", "starting_structure": "a calculated one from the Alexandria database"}, "values": {"filled_shells": {"K 3p": {"electrons_per_atom": 6.0, "centre_eV": -13.22, "lower_mark_eV": -13.3, "upper_mark_eV": -13.1}, "Pt 5d": {"electrons_per_atom": 7.7, "centre_eV": -3.56, "lower_mark_eV": -6.5, "upper_mark_eV": -0.7}, "Np 6d": {"electrons_per_atom": 1.8, "centre_eV": -4.62, "lower_mark_eV": -6.3, "upper_mark_eV": -2.6}, "Np 5f": {"electrons_per_atom": 3.6, "centre_eV": -2.97, "lower_mark_eV": -4.7, "upper_mark_eV": -0.7}, "O 2p": {"electrons_per_atom": 4.6, "centre_eV": -3.66, "lower_mark_eV": -5.9, "upper_mark_eV": -1.4}}, "states_at_the_fermi_level_per_eV_per_atom": 0.41, "mean_states_per_eV_per_atom_in_ranges_from_the_fermi_level": {"−1.5 to 0 eV": 0.37, "−0.3 to 0 eV": 0.21, "0 to 0.3 eV": 0.32, "0 to 1.5 eV": 0.53}, "shares_at_the_fermi_level_percent": {"O 2p": 53, "Pt 5d": 40, "Np 5f": 3, "Np 6d": 2, "the rest": 2}, "states_at_the_fermi_level_per_eV_per_atom_of_its_element": {"Pt 5d": 1.66, "Np 6d": 0.069, "Np 5f": 0.13, "O 2p": 0.36}}, "ground_state": {"method": "r²SCAN", "program": "our DFT code", "energy_above_hull_meV_per_atom": 115, "magnetic_order": "ferrimagnetic"}, "notes_on_the_results": {"notes": ["Within 1.5 eV of the Fermi level the density of states, per eV and atom and averaged over about 0.1 eV, is highest (1.20) at +0.45 eV. It stays above half of that from +0.38 to +0.53 eV. Within 1.5 eV of the Fermi level it is lowest (0.12) at +0.25 eV.", "The remaining notes are on the crystal's structure and ground state.", "Spin–orbit coupling takes the ground state's largest spin moment from 0.48 to 0.32 μB."]}, "run_times": {"this_property": ["Our DFT code, r²SCAN single point with density of states (10 atoms, 7×7×7 k-mesh, 14×14×14 k-mesh for the density of states, spin-polarised): 82 s on 16 vCPUs (Intel Xeon)."]}}